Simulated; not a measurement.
{"formula": "BaSrAgGe3", "space_group": "Fmmm", "property": "Bader charges", "method": {"name": "r²SCAN, with Bader's analysis of the density", "program": "our DFT code", "known_error": "In our tests on over 100 crystals, our DFT code's and VASP's mean charges of an element differed by 0.01 e in the median, and by about 0.3 e at most, in perchlorates, where our DFT code's match a calculation with all the electrons."}, "notes": ["A Bader charge is not an oxidation state: in a salt it's usually smaller, and in an alloy it also counts how the atoms share the space.", "Our own script averages the atoms' charges, and gives any maximum of the density on a bond between two like atoms of a non-metal or metalloid to those atoms.", "Electrons between the atoms, as in an electride, count as an atom's unless the density has a maximum there."], "structure": {"cell": {"a": 8.822, "b": 9.641, "c": 15.12}, "sites": [["Ba", "8h", 0, 0.2472, 0], ["Sr", "8f", 0.25, 0.25, 0.25], ["Ag", "8i", 0, 0, 0.332], ["Ge", "8i", 0, 0, 0.1644], ["Ge", "16n", 0.2462, 0, 0.0831]], "relaxed_in": "r²SCAN", "starting_structure": "a calculated one from the Open Quantum Materials Database"}, "values": {"mean_charges_e": {"Ba": 1.24, "Sr": 1.43, "Ag": -0.52, "Ge": -0.72}, "mean_basin_volumes_Å3": {"Ba": 27.4, "Sr": 21.2, "Ag": 27.2, "Ge": 28.3}}, "ground_state": {"method": "r²SCAN", "program": "our DFT code", "energy_above_hull_meV_per_atom": 5, "magnetic_order": "none"}, "run_times": {"this_property": ["Our DFT code, r²SCAN single point with Bader charges (12 atoms, 288 k-points): 13 s on 16 vCPUs (AMD EPYC)."]}}